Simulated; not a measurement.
{"formula": "FeRhF6", "space_group": "P-31c", "property": "magnetic ground state among collinear orders", "method": {"name": "r²SCAN+U (U = 2.5 eV on Fe)", "program": "dft", "known_error": "On oxides and halides with a U in our tests, it told rightly whether a magnet has a net moment or is an antiferromagnet in 158 of 184, missed measured ordered moments by 0.3 μB on average, and gave an order to 10 of 11 that really have none. Its competing phases and elements may have used any of our builds. Put on one zero, their energies agreed within 0.13 meV per atom in nine of ten, but about one magnetic run in fifty ended in another state."}, "notes": ["The moments are spins alone, and a site's is that within a sphere whose radius is about 0.4 of its atom's shortest bond.", "In our tests on five chlorides and bromides, the gap in r²SCAN with a U was up to 1.5 eV too narrow. We have tested no fluoride, whose gap may be several eV too narrow."], "caution": "Some of these results are doubtful; see the notes after them.", "values": {"magnetic_order": "ferromagnetic", "kind_of_order_is_decided_in_this_method": true, "net_moment_μB_per_formula_unit": 5.0, "magnetisation_T": 0.61, "site_moments_μB": {"Fe": 4.06, "Rh": 0.08, "F": 0.08}, "list_of_orders": [{"order": "parallel spins", "energy_meV_per_magnetic_atom": 0}, {"order": "spins opposed in none of the Fe–Fe pairs at 4.90 Å and half at 5.37 Å", "energy_meV_per_magnetic_atom": 2.2}, {"order": "spins opposed in 2/3 of the Fe–Fe pairs at 4.90 Å and 2/3 at 5.37 Å", "energy_meV_per_magnetic_atom": 3.3}, {"order": "spins opposed in 2/3 of the Fe–Fe pairs at 4.90 Å and half at 5.37 Å", "energy_meV_per_magnetic_atom": 3.7}]}, "structure": {"cell": {"a": 4.902, "c": 9.137}, "sites": [["Fe", "2c", "1/3", "2/3", 0.25], ["Rh", "2b", 0, 0, 0], ["F", "12i", 0.0196, 0.3378, 0.1257]], "relaxed_in": "r²SCAN+U (U = 2.5 eV on Fe)", "starting_structure": "a calculated one from the Alexandria database"}, "ground_state": {"method": "r²SCAN+U", "program": "dft", "energy_above_hull_meV_per_atom": 27}, "notes_on_the_results": {"notes": ["By their coarse meshes of k-points, the list's energies can be several meV off.", "Another structure of this formula, one built by analogy with a form of NiRhF₆, in space group R-3, lies 5 meV per atom below the crystal.", "This is the lowest state found from seven collinear starts. The list's distances and energies, per Fe, are from rougher runs with fewer k-points, on the structure relaxed from parallel spins. With the full k-points, and relaxed only where that promised a gain, the best other state lies 2.3 meV per Fe higher. The list leaves out further states, from +4.0 up."]}}